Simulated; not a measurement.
{"formula": "FeNiAl2", "space_group": "P4/mmm", "property": "surface energy and work function", "of": {"face": "(1 0 0)", "terminations": ["NiAl, with FeAl at 2.03 Å beneath it as cut", "FeAl, with NiAl at 2.03 Å beneath it as cut"]}, "method": {"name": "r²SCAN on a slab", "program": "dft", "known_error": "In our r²SCAN tests on four faces of Fe and Ni, work functions were 0.25 to 1.0 eV too low, and Fe's mean surface energy matched measurement; other magnets' are untested."}, "notes": ["The slab was started in the crystal's magnetic order, and no other was tried at the face.", "The surface stress is rough: in our test on one face of a metal, it went from 0.8 to 1.9 N/m with the mesh and the thickness.", "The moments are sizes, for each element's outermost atoms, however deep those lie. Each is within a sphere whose radius is about 0.4 of its atom's shortest bond, so a change in that bond at the face changes the value by that alone.", "The cut breaks 17.1 Al–Al (2.87 Å), 17.1 Fe–Al (2.49 Å), 17.1 Fe–Ni (2.87 Å) and 17.1 Ni–Al (2.49 Å) bonds per nm², for the two new faces together.", "The slab's two sides differ, so its energy and stress are their means, and any pair of numbers is in the order of the terminations.", "The slab is bare and stoichiometric. A learned potential (PET-OMat) chose its cut and starting positions, from which r²SCAN relaxed it, with its middle held. A reconstruction may have been missed, and no other thickness was tried.", "The remaining notes are on the crystal's structure and ground state.", "r²SCAN puts the magnetic metals Cr, Fe and Co too low in energy beside many of their compounds, so one that has been made can seem unstable, most of all where that element is among its competing phases.", "r²SCAN can give a metal moments that are too large, or that the real one lacks, and can choose the wrong order."], "structure": {"cell": {"a": 4.057, "c": 2.89}, "sites": [["Fe", "1a", 0, 0, 0], ["Ni", "1c", 0.5, 0.5, 0], ["Al", "2e", 0, 0.5, 0.5]], "relaxed_in": "r²SCAN", "starting_structure": "a calculated one from the Open Quantum Materials Database", "slab": {"atoms": 24, "thickness_A": 12.2, "surface_cell": {"a": 4.98, "b": 4.98, "gamma": 109.1}}}, "values": {"mean_surface_energy_J_per_m2": 2.09, "work_function_eV": [4.77, 4.66], "mean_tensile_surface_stress_averaged_over_directions_N_per_m": 1.9, "outer_atoms_move_out_from_slab_middle_A": [{"Ni": -0.08, "Al": 0.03}, {"Fe": {"least": 0.03, "greatest": 0.2}, "Al": 0.0}], "moment_within_spheres_of_topmost_atoms_μB": [{"Fe": 1.77}, {"Fe": {"least": 2.3, "greatest": 2.76}}], "their_moment_within_spheres_in_the_crystal_μB": [{"Fe": 1.75}, {"Fe": 1.75}]}, "ground_state": {"method": "r²SCAN", "program": "dft", "energy_above_hull_meV_per_atom": 14, "magnetic_order": "antiferromagnetic"}, "run_times": {"this_property": ["The learned potential PET-OMat, first guess at the structure, which DFT may not use (8 atoms): 7 s on 4 vCPUs (Intel Xeon).", "The learned potential PET-OMat, screening and relaxations of candidate slabs, 4 runs (at most 96 atoms): from 16 s (1 face) to 98 s (13 faces) on 16 vCPUs (AMD EPYC), summing to 3.0 min.", "r²SCAN relaxation in a fixed cell, 5 runs (spin-polarised, cell with vacuum): from 46 s (32 atoms, 49 k-points, 5 steps) to 2.6 min (24 atoms, 64 k-points, 9 steps) on 16 vCPUs, summing to 6.9 min.", "r²SCAN single point, 8 runs (spin-polarised): from 19 s (8 atoms, 2,300 k-points) to 2.9 min (32 atoms, 100 k-points, cell with vacuum) on 16 vCPUs, summing to 12 min.", "Together these used 5.7 vCPU-hours.", "These runs were for 5 cuts of its faces together."]}}